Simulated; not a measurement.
{"formula": "C3H5F6FeN4O3P", "space_group": "P-1", "property": "orbital make-up of the electronic states", "method": {"name": "r²SCAN+rVV10, with Löwdin's projections of the states", "program": "our DFT code", "known_error": "In our tests on 61 crystals, our DFT code and VASP agreed within 0.05 eV on a centre and 1 point on a share nine times in ten, but another choice of orbitals often changes a share by 10 to 60% of itself, and typically moves a centre by 0.1 eV, or by 0.3 for an early metal's d and 0.7 for a metal's p."}, "notes": ["Our DFT code projects the states on free atoms' orbitals, made orthogonal by Löwdin's method, and our own script averages over energy, so counts and shares are approximate.", "A shell's centre is the mean energy of the middle 80% of its filled states, over all its element's atoms, and its marks are the means around their 10% and 90% points. Its count includes its share of the bonds, so a formally empty shell has one too.", "Energies are from the valence-band top, and states are counted down to −12 eV. A shell may have gaps between its marks, so its centre is a mean and needn't be a level. Weight in a distant band can pull a mark far out, and the centre too.", "The shares of the highest filled and the lowest empty state are means over any states that are degenerate with them. Those within 0.3 eV can differ, since a flatter band nearby can outweigh that state.", "The rest of the states lies in shells that aren't named, such as most elements' outer s, or in no orbital, as between the atoms. Most metals' empty p shells aren't projected on, so their neighbours' counts and shares take in part of that weight.", "The remaining notes are on the crystal's structure and ground state.", "In a crystal of molecules, the gap in r²SCAN+rVV10 was typically 35 to 45% narrower than by G₀W₀ in our tests."], "caution": "Some of these results are doubtful; see the notes after them.", "structure": {"cell": {"a": 7.257, "b": 7.366, "c": 11.902, "alpha": 73.33, "beta": 88.37, "gamma": 61.12}, "sites": [["Fe", "2i", 0.2123, 0.4957, 0.7184], ["C", "2i", 0.3024, 0.3022, 0.9885], ["C", "2i", 0.3609, 0.2199, 0.1149], ["C", "2i", 0.4626, 0.3345, 0.1554], ["P", "1a", 0, 0, 0], ["P", "1f", 0.5, 0, 0.5], ["O", "2i", 0.0222, 0.3224, 0.6137], ["O", "2i", 0.0382, 0.0497, 0.3524], ["O", "2i", 0.4074, 0.596, 0.376], ["N", "2i", 0.0606, 0.7652, 0.6856], ["N", "2i", 0.0968, 0.3839, 0.6653], ["N", "2i", 0.2613, 0.3728, 0.8874], ["N", "2i", 0.4471, 0.4319, 0.6713], ["H", "2i", 0.2173, 0.2422, 0.1553], ["H", "2i", 0.3513, 0.5086, 0.1345], ["H", "2i", 0.3963, 0.6886, 0.8872], ["H", "2i", 0.4698, 0.0442, 0.138], ["H", "2i", 0.5083, 0.2618, 0.2506], ["F", "2i", 0.0171, 0.1185, 0.8661], ["F", "2i", 0.0588, 0.7827, 0.9652], ["F", "2i", 0.2498, 0.9081, 0.037], ["F", "2i", 0.2971, 0.2383, 0.4384], ["F", "2i", 0.3432, 0.9048, 0.5482], ["F", "2i", 0.5006, 0.9384, 0.3799]], "relaxed_in": "r²SCAN+rVV10", "starting_structure": "a measured one from the Crystallography Open Database"}, "values": {"filled_shells": {"Fe 3d": {"electrons_per_atom": 6.3, "centre_eV": -1.36, "lower_mark_eV": -6.6, "upper_mark_eV": -0.1}, "C 2p": {"electrons_per_atom": 2.9, "centre_eV": -4.08, "lower_mark_eV": -7.5, "upper_mark_eV": -2.0}, "P 3p": {"electrons_per_atom": 0.8, "centre_eV": -7.07, "lower_mark_eV": -7.5, "upper_mark_eV": -6.6}, "O 2p": {"electrons_per_atom": 3.8, "centre_eV": -6.27, "lower_mark_eV": -8.0, "upper_mark_eV": -0.5}, "N 2p": {"electrons_per_atom": 3.0, "centre_eV": -5.82, "lower_mark_eV": -7.8, "upper_mark_eV": -0.9}, "H 1s": {"electrons_per_atom": 0.7, "centre_eV": -4.45, "lower_mark_eV": -10.2, "upper_mark_eV": -2.1}, "F 2p": {"electrons_per_atom": 5.6, "centre_eV": -3.97, "lower_mark_eV": -7.3, "upper_mark_eV": -2.0}}, "shares_within_0.3_eV_of_the_valence_band_top_percent": {"Fe 3d": 43, "O 2p": 24, "N 2p": 20, "C 2p": 4, "H 1s": 1, "the rest": 7}, "shares_within_0.3_eV_of_the_conduction_band_bottom_percent": {"N 2p": 57, "O 2p": 41, "the rest": 1}, "shares_of_the_highest_filled_state_percent": {"Fe 3d": 45, "O 2p": 22, "N 2p": 19, "C 2p": 6, "H 1s": 1, "the rest": 8}, "shares_of_the_lowest_empty_state_percent": {"N 2p": 57, "O 2p": 41, "the rest": 1}}, "ground_state": {"method": "r²SCAN+rVV10", "program": "our DFT code", "energy_above_hull_meV_per_atom": 424, "magnetic_order": "none"}, "notes_on_the_results": {"notes": ["What a shell has below the lowest energy that is counted, as in the 2s bands of N, O and F, is left out, so its count can be short. That limit may run through a band here, so the marks and centres of H 1s may depend on it.", "The remaining notes are on the crystal's structure and ground state.", "Its volume ends 8% smaller than in the measured structure from which it began. The calculation leaves out thermal and zero-point expansion."]}, "run_times": {"this_property": ["Our DFT code, r²SCAN+rVV10 single point with density of states (46 atoms, 48 k-points, 405-point k-mesh for the density of states): 2.7 min on 16 vCPUs (Intel Xeon)."]}}